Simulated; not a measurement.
{"formula": "C12H14CoN4O5Se2", "space_group": "P-1", "property": "Bader charges", "method": {"name": "r²SCAN+rVV10, with Bader's analysis of the density", "program": "our DFT code", "known_error": "In our tests on over 100 crystals, our DFT code's and VASP's mean charges of an element differed by 0.01 e in the median, and by about 0.3 e at most, in perchlorates, where our DFT code's match a calculation with all the electrons."}, "notes": ["Sites are numbered by element in the order of the structure's list, and are given only where an element's atoms differ by 0.05 e or more.", "A Bader charge is not an oxidation state: in a salt it's usually smaller, and in an alloy it also counts how the atoms share the space.", "Our own script averages the atoms' charges, and gives any maximum of the density on a bond between two like atoms of a non-metal or metalloid to those atoms.", "The remaining notes are on the crystal's structure and ground state.", "Without a U, the gap in r²SCAN+rVV10 of a compound with moments on an open d shell can be several times too narrow.", "r²SCAN+rVV10 can choose the wrong magnetic order, or give one to a crystal that really has none."], "structure": {"cell": {"a": 7.154, "b": 9.688, "c": 11.965, "alpha": 83.69, "beta": 79.9, "gamma": 84.03}, "sites": [["Co", "2i", 0.2352, 0.2099, 0.4673], ["C", "2i", 0.0727, 0.7298, 0.3177], ["C", "2i", 0.0961, 0.0694, 0.2094], ["C", "2i", 0.0843, 0.313, 0.2028], ["C", "2i", 0.1586, 0.0745, 0.0937], ["C", "2i", 0.1503, 0.3221, 0.0876], ["C", "2i", 0.1908, 0.2022, 0.0293], ["C", "2i", 0.2651, 0.21, 0.9069], ["C", "2i", 0.2614, 0.3362, 0.8381], ["C", "2i", 0.3433, 0.0909, 0.8532], ["C", "2i", 0.3293, 0.3413, 0.723], ["C", "2i", 0.4069, 0.0994, 0.7376], ["C", "2i", 0.479, 0.748, 0.7632], ["O", "2i", 0.0162, 0.1795, 0.3753], ["O", "2i", 0.1908, 0.4248, 0.4282], ["O", "2i", 0.2656, 0.6091, 0.5577], ["O", "2i", 0.2664, 0.9895, 0.5112], ["O", "2i", 0.4517, 0.228, 0.5619], ["N", "2i", 0.0314, 0.2254, 0.605], ["N", "2i", 0.0623, 0.1877, 0.262], ["N", "2i", 0.3972, 0.2231, 0.6748], ["N", "2i", 0.4343, 0.2151, 0.3261], ["H", "2i", 0.0531, 0.4022, 0.252], ["H", "2i", 0.0734, -0.0254, 0.2647], ["H", "2i", 0.1595, 0.9394, 0.5528], ["H", "2i", 0.1611, 0.6804, 0.5764], ["H", "2i", 0.1835, -0.0239, 0.0561], ["H", "2i", 0.1744, 0.4249, 0.0454], ["H", "2i", 0.2039, 0.4928, 0.4824], ["H", "2i", 0.2565, 0.4636, 0.3553], ["H", "2i", 0.207, 0.4343, 0.8719], ["H", "2i", 0.3558, -0.0115, 0.8993], ["H", "2i", 0.3714, 0.6594, 0.5154], ["H", "2i", 0.3658, 0.9192, 0.4823], ["H", "2i", 0.3279, 0.4362, 0.666], ["H", "2i", 0.4634, 0.0104, 0.6914], ["Se", "2i", 0.232, 0.6684, 0.1989], ["Se", "2i", 0.3519, 0.7001, 0.9006]], "relaxed_in": "r²SCAN+rVV10", "starting_structure": "a measured one from the Crystallography Open Database"}, "values": {"mean_charges_e": {"Co": 1.47, "C": 0.28, "O": -1.03, "N": -1.11, "H": 0.34, "Se": -0.02}, "charges_of_unlike_sites_e": {"C1": 0.71, "C2": 0.44, "C3": 0.46, "C4": 0.02, "C5": 0.04, "C6": 0.03, "C7": 0.03, "C8": 0.03, "C9": 0.01, "C10": 0.44, "C11": 0.44, "C12": 0.71, "O1": -0.71, "O2": -1.23, "O3": -1.24, "O4": -1.25, "O5": -0.72, "N1": -1.44, "N2": -0.77, "N3": -0.77, "N4": -1.45, "H1": 0.15, "H2": 0.16, "H3": 0.63, "H4": 0.62, "H5": 0.1, "H6": 0.1, "H7": 0.65, "H8": 0.58, "H9": 0.1, "H10": 0.11, "H11": 0.62, "H12": 0.63, "H13": 0.2, "H14": 0.17}, "mean_basin_volumes_Å3": {"Co": 9.0, "C": 10.8, "O": 16.0, "N": 13.4, "H": 4.1, "Se": 37.3}}, "ground_state": {"method": "r²SCAN+rVV10", "program": "our DFT code", "energy_above_hull_meV_per_atom": 312, "magnetic_order": "antiferromagnetic"}, "run_times": {"this_property": ["Our DFT code, r²SCAN+rVV10 single point with Bader charges (152 atoms, 30 k-points, spin-polarised): 26 min on 16 vCPUs (AMD EPYC)."]}}